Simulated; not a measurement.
{"step": "CH3CH(CH2)CH3* → CH3C(CH2)CH3* + H*", "abbreviations": {"CH3CH(CH2)CH3": "isobutyl, C4H9"}, "face": "RhAl(110)", "about": "Part of a network of reactions for the thermal atomic layer deposition of RhAl on itself. The slab was cut from the crystal at rev-vdW-DF2's lattice (a = 2.990 Å), and is 6.4 Å thick, with its lowest 50% of atoms held and Al and Rh outermost. In rev-vdW-DF2 it had the lowest surface energy of 8 endings of 5 low-index faces that aren't polar, each in its smallest cell, at chemical potentials midway between those of the film's equilibria with its two neighbouring solids. In rev-vdW-DF2's tests of this slab with Cl, CO and an adatom, a finer k-mesh than the energies' moved an energy of adsorption by up to 0.04 eV (2.3%), a wider cell (where the site was the same) by 0.009 eV (0.5%), and more held layers by 0.06 eV (3.7%), where the percentages are of those energies' mean size.", "method": "Plane-wave PAW DFT in our DFT code. rev-vdW-DF2 made the structures and vibrations, from starts that learned potentials proposed, and r²SCAN+rVV10, optB88-vdW and RPBE are single points on those structures. optB88-vdW is close kin to rev-vdW-DF2, so their agreement shows little, and RPBE has no dispersion, so it binds large fragments too weakly. A star marks what is adsorbed. Each fragment is alone in its cell on a clean face, where a film that grows is crowded and rough. Energies are electronic, with no zero-point energy unless they say so. The slab is Al32Rh32, with its lowest 32 atoms held, in a cell of 1.01 nm² by 25 Å, with a dipole correction. Its k-mesh is 2×2 shifted for structures and 3×3 for energies, which are extrapolated from a Gaussian smearing of 0.2 eV. Each energy had a search for lower electronic states. rev-vdW-DF2's also tested for a magnet, and the other methods have spin only where it found one. Wavenumbers are with the slab held still, so by the reduced mass the stretch of a bond to one of its atoms is too low, by up to about half where that atom is much the lighter. Reactants and products are each at their lowest found, and apart, from runs that aren't among those timed here. Atoms count as bonded within 1.22 times the sum of their covalent radii plus 0.1 Å, and hollows of different stacking aren't told apart.", "search": "The learned potential PET-MAD began 18 scans and 40 guesses with the bonds half made, and refined the lowest, which it also tried at 24 other places. Another learned potential climbed from 32 copies of the lowest tops. DFT tried 4 of the lowest paths, and a lower one may exist. Moves between sites and conformers are taken to be faster than the step. One calculator jumped between all these structures, which is the likely cause of any warning on its trajectory's energy.", "known_errors": ["Against 15 barriers of small molecules on Ru, Rh, Ir and NiAl, derived from measurements (three are those of functionals that match molecular beams, one of them RPBE), the mean absolute error was 0.41 eV (46% of the mean size) in rev-vdW-DF2, 0.50 (55%) in r²SCAN+rVV10, 0.35 (39%) in optB88-vdW and 0.16 (18%) in RPBE. On average rev-vdW-DF2 put the 7 from the gas 0.56 eV (77%) too low, the 5 splittings on the surface 0.29 eV (31%) too low and the 3 recombinations 0.28 eV (22%) too high. In rev-vdW-DF2, 29 differences between them of over 0.2 eV (0.87 on average) were 58% off, and 86% had the right sign. So rev-vdW-DF2 missed our pass mark (0.2 eV and 25%, with differences under 50% off and 85% right in sign). RPBE met it. Trends between faces are barely tested. No measured case had a halogen, a precursor or a large ligand, or was on Mo or a silicide.", "A random 162 steps were searched again on PET-MAD alone, about three times as hard and from another seed. In rev-vdW-DF2 its top was over 0.1 eV lower (about 14% of a typical barrier) in 24, and that much higher in 11. Only 10 of the lower ones were converged saddles that lead to the products, and those were at most 0.5 eV lower.", "As a test of the program alone, VASP made r²SCAN+rVV10 single points on the same structures for 1099 steps of smaller fragments without spin. Its barriers differed from our DFT code's by a mean 0.004 eV (0.6% of their mean size), and by at most 0.03."], "outcome": "The top is a saddle that was converged on DFT's forces, with a negative curvature along its mode. DFT relaxations from its two sides gave the structures before and after it. Those could stop at 0.05 eV/Å, so either may be a shelf and no true minimum.", "top_above_the_reactants_eV": {"rev-vdW-DF2": 0.45, "r²SCAN+rVV10": 0.41, "optB88-vdW": 0.54, "RPBE": 0.62, "range": "0.21 eV, 42% of their mean size (0.13 eV without RPBE)"}, "reaction_energy_eV": {"rev-vdW-DF2": -0.41, "r²SCAN+rVV10": -0.52, "optB88-vdW": -0.32, "RPBE": -0.17, "range": "0.35 eV, 99% of their mean size (0.20 eV without RPBE)", "signs": "agree"}, "rates": {"about": "By transition-state theory, at kT/h over the highest in free energy of the top and the two sides, with no tunnelling, diffusion or count of equivalent paths. Where two fragments meet, a constant is per site, and is to be multiplied by both coverages. The adsorbate's atoms vibrate harmonically on a rigid slab, with imaginary modes and those under 50 cm⁻¹ raised to that, which understates the entropy of what is loosely bound.", "°C": [200, 300, 400], "forward": {"rev-vdW-DF2_zero_point_change_to_the_top_eV": -0.12, "rev-vdW-DF2_prefactor_over_the_top_at_300_°C_per_s": "3.2e+12", "log10_rate_constant_per_s": {"rev-vdW-DF2": [8.9, 9.6, 10.0], "r²SCAN+rVV10": [9.3, 9.9, 10.3], "optB88-vdW": [7.9, 8.7, 9.3], "RPBE": [7.1, 8.1, 8.8], "range": [2.2, 1.8, 1.5], "range_without_RPBE": [1.4, 1.2, 1.0]}}, "backward": {"rev-vdW-DF2_zero_point_change_to_the_top_eV": 0.01, "rev-vdW-DF2_prefactor_over_the_top_at_300_°C_per_s": "8.4e+12", "log10_rate_constant_per_s": {"rev-vdW-DF2": [3.6, 5.2, 6.4], "r²SCAN+rVV10": [2.9, 4.6, 5.9], "optB88-vdW": [3.6, 5.3, 6.4], "RPBE": [4.4, 5.9, 7.0], "range": [1.5, 1.3, 1.1], "range_without_RPBE": [0.7, 0.7, 0.5]}}}, "in_rev-vdW-DF2": {"apart": {"CH3CH(CH2)CH3*": "C to 1 Rh", "CH3C(CH2)CH3*": "C to 1 Rh (×2)", "H*": "H to 1 Al and 2 Rh"}, "along_the_path": {"before": {"eV_against_the_top_on_the_structures_mesh": -0.45, "parting_C4–H5_Å": 1.14, "bonded": "C to 1 Al and 1 Rh"}, "top": {"eV_against_the_top_on_the_structures_mesh": 0.0, "parting_C4–H5_Å": 1.39, "bonded": "C to 1 Rh (×2); H to 1 Rh"}, "after": {"eV_against_the_top_on_the_structures_mesh": -0.5, "parting_C4–H5_Å": 2.44, "bonded": "C to 1 Rh (×2); H to 1 Al and 2 Rh"}}, "at_the_top": {"bonds_to_the_slab_Å": {"C1–Rh(s)": [2.2], "C4–Rh(s)": [2.36], "H5–Rh(s)": [1.75]}, "own_bonds_Å": {"C1–C4": 1.46, "C4–H5": 1.39, "C4–C6": 1.52, "C4–C10": 1.53}, "bader_charge_e": -0.12, "bader_charges_e": {"C1": -0.17, "C4": -0.03, "C6": 0.03, "C10": 0.03}, "work_function_eV": {"clean": 5.05, "with_it": 4.13}, "d_band_centre_of_the_bonded_atoms_when_clean_eV": -1.61, "largest_move_of_a_slab_atom_Å": 0.34, "wavenumbers_cm-1": "391i 53 65 87 175 231 253 273 380 392 399 500 724 751 813 923 957 983 1000 1031 1073 1211 1247 1350 1368 1414 1417 1424 1438 1442 1539 2923 2930 2958 2989 2995 3009 3012 3040", "structure_Å": "C1 0.00 0.00 2.09; H2 0.94 -0.51 2.34; H3 0.04 1.07 2.33; C4 -1.22 -0.72 2.48; H5 -1.91 -1.22 1.39; C6 -2.30 0.11 3.16; H7 -2.01 0.26 4.21; H8 -3.27 -0.40 3.14; H9 -2.42 1.10 2.69; C10 -0.99 -2.06 3.17; H11 -0.18 -2.64 2.69; H12 -1.90 -2.68 3.17; H13 -0.69 -1.87 4.21; Rh(s) -0.93 -0.44 0.15"}}, "run_times": ["a search for a fragment's poses with the learned potential PET-MAD (77 atoms): 442 s on 16 vCPUs (Intel Xeon).", "a search for a step's saddles with the learned potential PET-MAD (77 atoms): 723 s on 16 vCPUs (AMD EPYC).", "rev-vdW-DF2 search for a saddle and its ends in our DFT code, with the learned potential PET-MAD choosing the steps, 2 runs (77 atoms): 830 to 1,189 s each on 16 vCPUs (Intel Xeon).", "rev-vdW-DF2 relaxation of a slab in our DFT code (64 atoms): 21 s on 16 vCPUs (AMD EPYC).", "rev-vdW-DF2 single point on a slab in our DFT code, with a search for lower electronic states, 3 runs (64 to 77 atoms): 12 to 286 s each on 16 vCPUs (AMD EPYC, Intel Xeon).", "r²SCAN+rVV10 single point on a slab in our DFT code, with a search for lower electronic states, 2 runs (64 to 77 atoms): 72 to 113 s each on 16 vCPUs (AMD EPYC).", "optB88-vdW single point on a slab in our DFT code, with a search for lower electronic states, 2 runs (64 to 77 atoms): 21 to 33 s each on 16 vCPUs (AMD EPYC).", "RPBE single point on a slab in our DFT code, with a search for lower electronic states, 2 runs (64 to 77 atoms): 18 to 27 s each on 16 vCPUs (AMD EPYC).", "searches for saddles and their ends with a learned potential, and not DFT (77 atoms): 6 s on one shared H100.", "rev-vdW-DF2 force constants of an adsorbate by finite differences in our DFT code, 3 runs (77 atoms): 446 to 837 s each on 16 vCPUs (AMD EPYC, Intel Xeon)."]}